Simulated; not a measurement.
{"formula": "RbKCdCl4", "space_group": "I4mm", "property": "electric field gradients and quadrupole couplings", "method": {"name": "r²SCAN+rVV10", "program": "dft", "known_error": "In our tests on 74 crystals, 83 quadrupole couplings of various elements lay typically 10% from the measured ones, and within 25% four times in five, though small ones can be far off."}, "notes": ["The gradients are for atoms at rest. Vzz is the tensor's principal value of largest size. A coupling is the size of eQVzz/h, for the isotope's tabulated quadrupole moment Q (Stone, IAEA, INDC(NDS)-0833, 2021). A site's number counts its element's sites in the structure's order.", "The remaining notes are on the crystal's structure and ground state.", "The gap of a halide in r²SCAN+rVV10 is typically 25 to 35% too narrow, by our tests."], "values": {"sites": {"Rb": {"Vzz_1e21_V_per_m2": -2.04, "asymmetry": 0.0, "isotope": "87Rb", "quadrupole_coupling_size_MHz": 6.57, "highest_NQR_line_MHz": 3.28}, "K": {"Vzz_1e21_V_per_m2": -0.71, "asymmetry": 0.0, "isotope": "39K", "quadrupole_coupling_size_MHz": 1.03, "highest_NQR_line_MHz": 0.517}, "Cd": {"Vzz_1e21_V_per_m2": -3.57, "asymmetry": 0.0}, "Cl1": {"Vzz_1e21_V_per_m2": 7.29, "asymmetry": 0.0, "Vzz_axis": "along c (towards a neighbouring Cd)", "isotope": "35Cl", "quadrupole_coupling_size_MHz": 14.4, "highest_NQR_line_MHz": 7.2}, "Cl2": {"Vzz_1e21_V_per_m2": 6.51, "asymmetry": 0.0, "Vzz_axis": "along c (towards a neighbouring Cd)", "isotope": "35Cl", "quadrupole_coupling_size_MHz": 12.9, "highest_NQR_line_MHz": 6.43}, "Cl3": {"Vzz_1e21_V_per_m2": 10.2, "asymmetry": 0.18, "Vzz_axis": "at right angles to c (towards a neighbouring Cd)", "isotope": "35Cl", "quadrupole_coupling_size_MHz": 20.2, "highest_NQR_line_MHz": 10.1}}}, "structure": {"cell": {"a": 5.157, "c": 15.826}, "sites": [["Rb", "2a", 0, 0, 0], ["K", "2a", 0, 0, 0.2773], ["Cd", "2a", 0, 0, 0.6378], ["Cl", "2a", 0, 0, 0.4737], ["Cl", "2a", 0, 0, 0.8015], ["Cl", "4b", 0, 0.5, 0.1418]], "relaxed_in": "r²SCAN+rVV10", "starting_structure": "a calculated one from the Alexandria database"}, "ground_state": {"method": "r²SCAN+rVV10", "program": "dft", "energy_above_hull_meV_per_atom": 37, "magnetic_order": "none"}, "notes_on_the_results": {"notes": ["By Löwdin's projections, Cl1's p orbital along the axis of Vzz holds 1.85 electrons, and the two across it 1.95 each on average; Cl2's p orbital along the axis of Vzz holds 1.85 electrons, and the two across it 1.95 each on average; Cl3's p orbital along the axis of Vzz holds 1.83 electrons, and the two across it 1.96 each on average. These counts move charge from anions to cations, so they compare only between sites with like neighbours, and to about 0.03 electron. In our tests an imbalance of under 0.2 electron followed the gradient poorly."]}, "run_times": {"this_property": ["r²SCAN+rVV10 single point with electric field gradients (7 atoms, 200 k-points): 23 s on 4 vCPUs (Intel Xeon).", "r²SCAN+rVV10 single point (7 atoms, 200 k-points): 21 s on 4 vCPUs (Intel Xeon).", "Together these used 2.9 vCPU-minutes."]}}